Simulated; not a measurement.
{"formula": "PdPt5Sb2", "space_group": "Pbam", "property": "orbital make-up of the electronic states", "method": {"name": "r²SCAN, with Löwdin's projections of the states", "program": "our DFT code", "known_error": "In our tests on 61 crystals, our DFT code and VASP agreed within 0.05 eV on a centre and 1 point on a share nine times in ten, but another choice of orbitals often changes a share by 10 to 60% of itself, and typically moves a centre by 0.1 eV, or by 0.3 for an early metal's d and 0.7 for a metal's p."}, "notes": ["Our DFT code projects the states on free atoms' orbitals, made orthogonal by Löwdin's method, and our own script averages over energy, so counts and shares are approximate.", "A shell's centre is the mean energy of the middle 80% of its filled states, over all its element's atoms, and its marks are the means around their 10% and 90% points. Its count includes its share of the bonds, so a formally empty shell has one too.", "Energies are from the Fermi level, and states are counted down to −12 eV, or −17 for Sb 5s and Sb 5p. A shell may have gaps between its marks, so its centre is a mean and needn't be a level. Weight in a distant band can pull a mark far out, and the centre too.", "Densities of states are of both spins, and are converged to about 5%, except beside narrow peaks and in dips. Those at the Fermi level are averaged over about 0.1 eV, so beside a steep edge they take in its tail.", "The rest of the states lies in shells that aren't named, such as most elements' outer s, or in no orbital, as between the atoms. Most metals' empty p shells aren't projected on, so their neighbours' counts and shares take in part of that weight.", "These states are calculated without spin–orbit coupling, which would split Pt 5d and Sb 5p."], "values": {"filled_shells": {"Pd 4d": {"electrons_per_atom": 9.3, "centre_eV": -3.29, "lower_mark_eV": -5.6, "upper_mark_eV": -1.5}, "Pt 5d": {"electrons_per_atom": 9.1, "centre_eV": -3.45, "lower_mark_eV": -5.8, "upper_mark_eV": -1.4}, "Sb 5s": {"electrons_per_atom": 1.6, "centre_eV": -10.45, "lower_mark_eV": -12.3, "upper_mark_eV": -2.3}, "Sb 5p": {"electrons_per_atom": 3.1, "centre_eV": -5.49, "lower_mark_eV": -7.6, "upper_mark_eV": -1.7}}, "states_at_the_fermi_level_per_eV_per_atom": 0.47, "mean_states_per_eV_per_atom_in_ranges_from_the_fermi_level": {"−1.5 to 0 eV": 0.57, "−0.3 to 0 eV": 0.47, "0 to 0.3 eV": 0.54, "0 to 1.5 eV": 0.47}, "shares_at_the_fermi_level_percent": {"Pt 5d": 54, "Sb 5p": 20, "Pd 4d": 10, "Sb 5s": 3, "the rest": 12}, "states_at_the_fermi_level_per_eV_per_atom_of_its_element": {"Pd 4d": 0.4, "Pt 5d": 0.41, "Sb 5s": 0.061, "Sb 5p": 0.38}}, "structure": {"cell": {"a": 5.427, "b": 13.879, "c": 3.64}, "sites": [["Pd", "2a", 0, 0, 0], ["Pt", "2c", 0, 0.5, 0], ["Pt", "4g", 0.0598, 0.2662, 0], ["Pt", "4h", 0.2286, 0.1312, 0.5], ["Sb", "4h", 0.2451, 0.3843, 0.5]], "relaxed_in": "r²SCAN", "starting_structure": "a calculated one from the Alexandria database"}, "ground_state": {"method": "r²SCAN", "program": "our DFT code", "energy_above_hull_meV_per_atom": 101, "magnetic_order": "none"}, "notes_on_the_results": {"notes": ["Within 1.5 eV of the Fermi level the density of states, per eV and atom and averaged over about 0.1 eV, is highest (1.31) at the lower end of that range. Within 1.5 eV of the Fermi level it is lowest (0.35) at −0.50 eV."]}, "run_times": {"this_property": ["Our DFT code, r²SCAN single point with density of states (16 atoms, 210 k-points, 1,080-point k-mesh for the density of states): 1.8 min on 16 vCPUs (Intel Xeon)."]}}